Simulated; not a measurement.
{"formula": "SrNiIn", "space_group": "Pnma", "property": "relaxed structure and formation energy", "method": {"name": "r²SCAN", "program": "dft", "known_error": "On alloys and other crystals with few anions or none in our tests, it missed measured formation enthalpies by 0.05 eV per atom and volumes by 1.5% on average. Its competing phases and elements may have used any of our builds. Put on one zero, their energies agreed within 0.13 meV per atom in nine of ten, but about one magnetic run in fifty ended in another state."}, "notes": ["A learned potential took the relaxation's first steps, and DFT finished it. No distortion of lower symmetry was looked for, except any that an order of spins or orbitals brings, so the crystal may be unstable against one.", "The hull is built from a list of measured and predicted phases of these elements, in the same method. Most of those were relaxed by a learned potential and then loosely by DFT, which in a few left the potential's cell as it was.", "In our tests the cohesive energies of 22 transition metals missed by 0.4 eV per atom on average, and a compound carries its elements' errors in proportion.", "The states at the Fermi level are averaged over about 0.1 eV.", "The formation energy is relative to fcc Sr (ferromagnetic in r²SCAN, unlike the real metal; the moments lower that metal by about 8 meV per Sr atom), ferromagnetic fcc Ni and tetragonal In."], "values": {"formation_energy_eV_per_atom": -0.253, "energy_above_hull_meV_per_atom": 123, "cohesive_energy_eV_per_atom": 3.2, "band_gap_eV": 0.0, "states_at_fermi_level_per_eV_per_atom": 0.61, "unenhanced_sommerfeld_coefficient_mJ_per_K2_per_mol_of_atoms": 1.45, "density_g_per_cm3": 6.22, "volume_Å3_per_atom": 23.24, "magnetic_order": "none", "dimensions_of_bonding": 3, "is_polar": false, "nearest_neighbours_Å": {"Ni–In": 2.73, "Sr–Ni": 3.1}, "neighbours": {"Sr": "5 Ni (2 at 3.10, 1 at 3.16 and 2 at 3.31 Å), 6 In at 3.33 to 3.52 Å and 2 Sr at 3.73 Å", "Ni": "4 In (1 at 2.73, 2 at 2.74 and 1 at 2.86 Å) and 5 Sr (2 at 3.10, 1 at 3.16 and 2 at 3.31 Å)", "In": "4 Ni (1 at 2.73, 2 at 2.74 and 1 at 2.86 Å), 2 In at 3.29 Å and 6 Sr at 3.33 to 3.52 Å [distorted cuboctahedron]"}, "lowest_mixture_of_other_formulas": [{"formula": "SrIn", "space_group": "Fdd2", "share_of_atoms": 0.667, "formation_energy_eV_per_atom": -0.564, "structure_is_from": "the Materials Project"}, {"formula": "Ni", "share_of_atoms": 0.333}], "energy_above_that_mixture_meV_per_atom": 123}, "structure": {"cell": {"a": 7.524, "b": 4.435, "c": 8.357}, "sites": [["Sr", "4c", 0.0309, 0.25, 0.1776], ["Ni", "4c", 0.2892, 0.25, 0.8792], ["In", "4c", 0.1457, 0.25, 0.5624]], "relaxed_in": "r²SCAN", "before_relaxation": {"source": "a calculated one from the Alexandria database", "space_group": "Pnma", "cell": {"a": 7.522, "b": 4.521, "c": 8.405}, "sites": [["Sr", "4c", 0.0297, 0.25, 0.1782], ["Ni", "4c", 0.2884, 0.25, 0.88], ["In", "4c", 0.1478, 0.25, 0.5636]]}}, "notes_on_the_results": {"notes": ["Another structure of this formula, one from Alexandria in space group C2/m, lies 79 meV per atom below the crystal. That structure has a formation energy of −0.332 eV per atom and 24.9 Å³ per atom, and is listed with 6 atoms in its primitive cell. On its own mesh of k-points, that structure's gap is zero in r²SCAN.", "The relaxed crystal is itself among the listed phases, one built by analogy with a form of SrPdIn.", "No lower state came from starting with parallel or opposed spins."]}, "run_times": {"relaxation_and_ground_state": ["The learned potential PET-OMat, first guess at the structure, which DFT may not use (12 atoms): 10 s on 4 vCPUs (Intel Xeon).", "r²SCAN single point, 7 runs (12 atoms): from 17 s (128 k-points, light settings) to 58 s (128 k-points, spin-polarised, light settings) on 4 vCPUs, summing to 3.1 min.", "r²SCAN single point, 4 runs: from 13 s (12 atoms, 320 k-points) to 31 s (24 atoms, 64 k-points, spin-polarised, light settings) on 16 vCPUs (Intel Xeon), summing to 84 s.", "r²SCAN relaxation (12 atoms, 144 k-points, 5 steps): 11 s on 16 vCPUs (Intel Xeon).", "r²SCAN single point with band energies (12 atoms, 168 k-points, bands at 170 k-points): 21 s on 16 vCPUs (Intel Xeon).", "Together these used 44 vCPU-minutes."]}}